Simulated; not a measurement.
{"formula": "FeIr5", "space_group": "Cm", "property": "Bader charges", "method": {"name": "r²SCAN, with Bader's analysis of the density", "program": "our DFT code", "known_error": "In our tests on over 100 crystals, our DFT code's and VASP's mean charges of an element differed by 0.01 e in the median, and by about 0.3 e at most, in perchlorates, where our DFT code's match a calculation with all the electrons."}, "notes": ["Sites are numbered by element in the order of the structure's list, and are given only where an element's atoms differ by 0.05 e or more.", "A Bader charge is not an oxidation state: in a salt it's usually smaller, and in an alloy it also counts how the atoms share the space.", "Our own script averages the atoms' charges, and gives any maximum of the density on a bond between two like atoms of a non-metal or metalloid to those atoms.", "Electrons between the atoms, as in an electride, count as an atom's unless the density has a maximum there.", "The values leave out spin–orbit coupling.", "The remaining notes are on the crystal's structure and ground state.", "r²SCAN puts the magnetic metals Cr, Fe and Co too low in energy beside many of their compounds, so one that has been made can seem unstable, most of all where that element is among its competing phases.", "r²SCAN can give a metal moments that are too large, or that the real one lacks, and can choose the wrong order."], "caution": "The crystal's structure or ground state is in some doubt; see the notes after the results.", "values": {"mean_charges_e": {"Fe": 0.83, "Ir": -0.17}, "charges_of_unlike_sites_e": {"Ir1": -0.11, "Ir2": -0.17, "Ir3": -0.17, "Ir4": -0.15, "Ir5": -0.23}, "mean_basin_volumes_Å3": {"Fe": 9.4, "Ir": 14.9}}, "structure": {"cell": {"a": 9.837, "b": 2.72, "c": 6.476, "beta": 104.68}, "sites": [["Fe", "2a", 0, 0, 0], ["Ir", "2a", 0.0553, 0, 0.6143], ["Ir", "2a", 0.3342, 0, 0.6754], ["Ir", "2a", 0.3894, 0, 0.2767], ["Ir", "2a", 0.6658, 0, 0.3317], ["Ir", "2a", 0.7234, 0, 0.9509]], "relaxed_in": "r²SCAN", "starting_structure": "a calculated one from the Alexandria database"}, "ground_state": {"method": "r²SCAN", "program": "our DFT code", "energy_above_hull_meV_per_atom": 54, "magnetic_order": "antiferromagnetic"}, "notes_on_the_results": {"notes": ["The remaining notes are on the crystal's structure and ground state.", "Another structure of this formula, one from Alexandria in space group Cmmm, lies 32 meV per atom below the crystal."]}, "run_times": {"this_property": ["Our DFT code, r²SCAN single point with Bader charges (12 atoms, 576 k-points, spin-polarised): 74 s on 16 vCPUs (AMD EPYC)."]}}